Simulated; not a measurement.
{"formula": "Hf2ON2", "space_group": "P1", "property": "point defect", "of": {"defect": "Fe on Hf's site", "site": ["Hf", "1a", 0.036, 0.2511, 0.7815]}, "method": {"name": "r²SCAN supercell at one k-point, searched from several starting structures in PBEsol, relaxed in VASP, given its energies by single points in our DFT code, corrected for its size, and set against HSE06's band edges", "program": "VASP 6.6.1 for the supercells' structures, with our DFT code for their energies, our DFT code for the band edges and the permittivity, and pydefect 0.10.1 for the correction", "known_error": "Twenty-nine levels of Ti to Cu, nearly all in tetrahedral semiconductors, were 0.2 eV from measured ones on average, but both in gaps of over 3.5 eV were 0.8 too high; formation energies were 0.5 eV off for Schottky and Frenkel pairs, nearly all in halides, and a like calculation of neutral oxygen vacancies was 0.8 eV off. All those tests but the oxygen vacancies' had VASP's energies for the supercells, and not our DFT code's. The cells weren't relaxed again in our DFT code, which would usually change the energies only slightly. A capture's relaxation and emission peak are more sensitive to that."}, "notes": ["Charges from +2 to −4 were calculated, in a supercell of 80 atoms whose images lie 10.0 Å apart. There, at one mean-value k-point, away from Γ, VASP relaxed 39 defect structures with PBEsol, and then, with r²SCAN, the best at each charge that the defect held. A relaxation stops, often at its first step in the second functional, once it is predicted to gain under 4 meV more in the first or 8 meV in the second, and that gain is counted. One that runs out of steps may have up to 50 meV left. The size correction (after Kumagai and Oba) uses a static permittivity of 24 to 26 by axis. Of three sites it is on the one that is lowest at a charge of −2, by 0.65 and 0.97 eV in PBEsol. Its other charges were started only there, and on another site its levels may differ. Of the 16 sites that Hf has, only three were calculated.", "The remaining notes are on the crystal's structure and ground state.", "The gap in r²SCAN is typically 20 to 30% too narrow, by our tests."], "caution": "Some of these results are doubtful; see the notes after them.", "structure": {"cell": {"a": 8.684, "b": 8.703, "c": 8.708, "alpha": 109.33, "beta": 109.51, "gamma": 109.39}, "sites": [["Hf", "1a", 0, 0, 0], ["Hf", "1a", 0.0101, 0.5, 0.5016], ["Hf", "1a", 0.036, 0.2511, 0.7815], ["Hf", "1a", 0.2265, 0.4716, 0.2614], ["Hf", "1a", 0.2621, 0.2144, 0.4668], ["Hf", "1a", 0.2725, 0.7152, 0.9689], ["Hf", "1a", 0.3003, 0.0375, 0.7523], ["Hf", "1a", 0.4831, 0.7432, 0.7117], ["Hf", "1a", 0.5101, 0.001, 0.4894], ["Hf", "1a", 0.5303, 0.5073, 0.0077], ["Hf", "1a", 0.5488, 0.2533, 0.2856], ["Hf", "1a", 0.7275, 0.9585, 0.2493], ["Hf", "1a", 0.7551, 0.7825, 0.5299], ["Hf", "1a", 0.7696, 0.2968, 0.0369], ["Hf", "1a", 0.7929, 0.5306, 0.7409], ["Hf", "1a", 0.9803, 0.7546, 0.2206], ["O", "1a", 0.0552, 0.9895, 0.766], ["O", "1a", 0.0639, 0.7807, 0.0134], ["O", "1a", 0.2375, 0.7772, 0.7392], ["O", "1a", 0.2675, 0.2704, 0.7287], ["O", "1a", 0.2849, 0.238, 0.2262], ["O", "1a", 0.2885, 0.5127, 0.0482], ["O", "1a", 0.5558, 0.0291, 0.7769], ["O", "1a", 0.7884, 0.2304, 0.2672], ["N", "1a", 0.0089, 0.4627, 0.7349], ["N", "1a", 0.024, 0.5448, 0.2754], ["N", "1a", 0.2409, 0.9575, 0.475], ["N", "1a", 0.2532, 0.4657, 0.5156], ["N", "1a", 0.4645, 0.9669, 0.2257], ["N", "1a", 0.4765, 0.727, 0.45], ["N", "1a", 0.5003, 0.2602, 0.0321], ["N", "1a", 0.5177, 0.7343, 0.9622], ["N", "1a", 0.5436, 0.2743, 0.5446], ["N", "1a", 0.7433, 0.4907, 0.9544], ["N", "1a", 0.7447, 0.7663, 0.7746], ["N", "1a", 0.7518, 0.7271, 0.2706], ["N", "1a", 0.7752, 0.5336, 0.4843], ["N", "1a", 0.7886, 0.047, 0.5361], ["N", "1a", 0.9653, 0.2254, 0.984], ["N", "1a", 0.9786, 0.0157, 0.2351]], "relaxed_in": "r²SCAN", "starting_structure": "a calculated one from the Materials Project"}, "values": {"host_band_gap_eV": 3.16, "stable_charges": [1, 0, -1, -2], "further_charges_may_be_stable": true, "transition_levels": [{"charges": "+1/0", "above_valence_band_eV": 0.51, "below_conduction_band_eV": 2.65}, {"charges": "0/-1", "above_valence_band_eV": 1.13, "below_conduction_band_eV": 2.03}, {"charges": "-1/-2", "above_valence_band_eV": 1.92, "below_conduction_band_eV": 1.24}], "formation_energy_with_fermi_level_at_valence_band_top_eV": {"+2": 3.19, "+1": 2.72, "0": 3.23, "-1": 4.36, "-2": 6.28, "-3": 9.48, "-4": 13.03}, "formation_energy_with_fermi_level_in_mid_gap_eV": 2.78, "growth_for_these_energies": {"favours_the_defect": "most", "chemical_potentials_from_elements_at_0_K_eV": {"Fe": 0.0, "Hf": -3.0}, "in_equilibrium_with": ["elemental Fe", "N₂ gas at 1000 K and 1 bar", "solid Hf₃N₄ from the Materials Project"]}, "unpaired_electrons": {"+1": 3, "0": 4, "-1": 5, "-2": 4}, "capture_of_a_carrier": {"charge_before": -2, "captures": "hole", "zero_phonon_line_eV": 1.92, "relaxation_energy_eV": 0.76, "mean_phonon_energy_meV": 46, "huang_rhys_factor": null, "classical_barrier_to_nonradiative_capture_eV": null, "emission_peak_if_radiative_eV": 1.16, "emission_width_at_300_K_eV": 0.52}}, "ground_state": {"method": "r²SCAN", "program": "our DFT code", "energy_above_hull_meV_per_atom": 6, "magnetic_order": "none"}, "notes_on_the_results": {"notes": ["Aligned by the mean electrostatic potential, HSE06's valence-band top lies 0.46 eV below r²SCAN's, and its conduction-band bottom 0.25 eV above r²SCAN's, whose gap is 2.45 eV with the supercell's settings. These values leave out spin–orbit coupling, which hardly changes the ground state's gap. Unless it is said below, a deep level stays put while those edges move, so its depth changes by that edge's shift.", "The formation energies and levels are from single points in our DFT code with r²SCAN, at the same k-point, on the structures that VASP relaxed: the perfect cell's and the defect's at charges of +2, +1, 0, −1, −2, −3 and −4. The elements' energies are our DFT code's too, as the chemical potentials are. The structures, the spins, the orbitals that decide which states count and the relaxation that follows a capture are VASP's. So are r²SCAN's own gap and band edges above, and the energy by which the perfect crystal traps a carrier, which therefore compares only roughly with the energies here.", "At a charge of −2, with four unpaired electrons and 89% of the atoms' spin on one Fe, it has 3 N at 1.89 to 1.98 Å, where Hf had 3 N at 2.05 to 2.10 Å and 3 O at 2.17 to 2.30 Å (of which 3 O are now 2.71 to 3.17 Å away), and lies 0.7 Å off the site. At a charge of −1, with five unpaired electrons and 83% of the atoms' spin on one Fe, it has 3 N at 1.90 to 1.99 Å, where Hf had 3 N at 2.05 to 2.10 Å and 3 O at 2.17 to 2.30 Å (of which 3 O are now 2.51 to 2.67 Å away), and lies 0.3 Å off the site. At a charge of 0, with four unpaired electrons and 86% of the atoms' spin on one Fe, it has 3 N at 1.82 to 1.93 Å and 1 O at 2.28 Å, where Hf had 3 N at 2.05 to 2.10 Å and 3 O at 2.17 to 2.30 Å (of which 2 O are now 2.77 Å away), and lies 0.4 Å off the site. At a charge of +1, with three unpaired electrons and 86% of the atoms' spin on one Fe, it has 3 N at 1.73 to 1.81 Å, where Hf had 3 N at 2.05 to 2.10 Å and 3 O at 2.17 to 2.30 Å (of which 3 O are now 2.57 to 2.81 Å away), and lies 0.5 Å off the site.", "These energies put the crystal 3 meV per atom above its competing phases of other formulas, which is within the functional's error, so it is taken as level with them, which narrows the chemical potentials' range or fixes them.", "At a charge of −2 the defect can capture a hole from the valence-band top, which frees 1.92 eV. The atoms then move, by 3.0 amu^½ Å in mass-weighted distance, and give 0.76 eV to phonons, so the emission peaks at 1.16 eV. Of that relaxation, 0.20 eV is the correction for the cell's size, mostly for the ions' polarisation beyond it. The motion and its forces are only those within the cell. By the forces that set off that motion, the phonons' mean energy is 46 meV. That makes the band 0.44 eV wide at half its height in the cold, and 0.52 eV at 300 K. The classical barrier to capture and the Huang–Rhys factor are too sensitive to the small forces that were left on the initial structure to be given. Any error in HSE06's gap passes into these energies. Stiff modes rule the phonons' mean energy, so a Huang–Rhys factor made from it would be a lower bound. This isn't the light of a transition within Fe's own d or f shells, which wasn't calculated. The hole is taken from its band's edge, though by this method it first traps itself in this crystal, by perhaps 0.25 eV, which would lower the zero-phonon line by as much. In our tests in GaN, this method's emission peaks were 0.15 to 0.9 eV too low.", "Where Fe has a partly filled d or f shell, its levels are less sure, since r²SCAN misplaces such a shell. At a charge of +2 a state with two unpaired electrons lay lowest in PBEsol, but had some of its charge in a band. So the one that was kept, with no unpaired electrons, may be an excited state, and that charge more stable than it seems.", "N₂ and O₂ are taken as no richer than at 1000 K and 1 bar, and all else is at 0 K. With the Fermi level less than 0.02 eV below the conduction-band bottom its energy is below zero, so it would form until it had pushed the Fermi level back.", "Only the nearest neighbours are listed, so longer bonds may be left out. HSE06 often makes so wide a gap too narrow, by a few tenths of an eV or, in the widest, by over 2 eV, so levels may lie further from one edge or both than is given, and one just inside the true gap may be missed. The edges' error also passes into the formation energies of charged states, and of those with a shallow or localised carrier.", "The remaining notes are on the crystal's structure and ground state.", "The crystal lies 6 meV per atom above another structure of this formula, one from the Materials Project in space group P1 too but with its atoms arranged differently."]}, "run_times": {"this_property": ["Our DFT code, r²SCAN single point (40 atoms, 3×3×3 k-mesh): 17 s on 16 vCPUs (AMD EPYC).", "Our DFT code, HSE06 single point with band energies (40 atoms, 3×3×3 k-mesh, bands at 3 k-points): 11 min on 32 vCPUs (Intel Xeon).", "Our DFT code, r²SCAN single point with band energies (40 atoms, 48 k-points, bands at 4 k-points): 1.7 min on 16 vCPUs (Intel Xeon).", "Our DFT code, r²SCAN DFPT Γ-point phonons, permittivity and Born charges with their ground state (40 atoms, 3×3×3 k-mesh, further k-points of its own for the field's response): 9.5 min on 16 vCPUs (AMD EPYC).", "pydefect, finite-size charge corrections, 44 runs: 1 to 4 s each on 4 vCPUs, summing to 1.7 min.", "Our DFT code, r²SCAN single point, 8 runs (80 atoms, 1 k-point): from 52 s (charged cell) to 3.8 min (spin-polarised, charged cell) on 4 vCPUs (Intel Xeon), summing to 17 min.", "Its runs, timed or not, include those on the perfect crystal, and any on an element, but not those behind its hull of competing phases."]}}